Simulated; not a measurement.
{"property": "XPS core-level shifts at a defect", "host": "Hf₀.₅Zr₀.₅O₂ in hafnia's polar orthorhombic form, with Hf and Zr in alternate (001) planes", "formula": "HfZrO4", "space_group": "Pc", "defect": "Ga on a site of Hf next to W on a site of Hf", "symbol": "Ga_Hf–W_Hf(+1)", "charge": 1, "series": ["Core-level shifts of Ga in Hf₀.₅Zr₀.₅O₂ in hafnia's polar orthorhombic form, with Hf and Zr in alternate (001) planes", "Core-level shifts of W in Hf₀.₅Zr₀.₅O₂ in hafnia's polar orthorhombic form, with Hf and Zr in alternate (001) planes", "Core-level shifts of the host's atoms around a guest on a site of Hf next to W on a site of Hf in Hf₀.₅Zr₀.₅O₂ in hafnia's polar orthorhombic form, with Hf and Zr in alternate (001) planes"], "method": "Every value is calculated by DFT, and not measured, in the plane-wave PAW program VASP 6.6.1. The cell has 144 sites, on a lattice from r²SCAN in our DFT code, with one mean-value k-point, a cutoff of 410 eV, a finer grid for the density than usual and the PAW files Ga_d_GW, Hf_sv_GW, O, W_sv and Zr_sv. The start is the lowest state of this charge in an earlier search of many sites, shapes and spins, in r²SCAN and HSE06. Its relaxation is in the meta-GGA r²SCAN, as a closed shell. That state's bonds, charges and core levels are used to choose at most three atoms, within 5.5 Å of the defect. On that structure, r²SCAN, the screened hybrid HSE06 and the GGA PBEsol give each one's binding energy as the difference of two total energies (ΔSCF), without and with a whole core hole. Its electron leaves the cell, the valence electrons relax, and the atoms and the other core electrons are held. The hole has no spin, and there is no spin–orbit coupling. Such an energy holds a constant of the PAW file, so only its shift is given, from a reference in the same supercell. Our own code aligns each cell with the perfect one by its far atoms' core levels, and takes out the potential of a charged defect's images, as Kumagai and Oba's point charges (Phys. Rev. B 89, 195205) in the crystal's calculated static permittivity. Bader charges are from critic2, with the smooth valence density summed in the whole density's basins, so they can differ from all-electron ones. The warm-ups start from neutral atoms' density, which in a charged cell draws a harmless warning from VASP's mixer (BRMIX).", "definitions": "A positive shift is to a higher binding energy. It's that between two peaks of one sample, with one Fermi level, in the limit of few defects. A defect that moves the Fermi level also moves all the peaks together, which isn't counted. A charged defect's own potential is counted, with no screening by free carriers or by a nearby defect of the other sign. The initial-state part is from the Kohn–Sham core level in the ground state, and the screening part is the rest, which is negative where the electrons screen the hole better than at the reference. The final state is the one that an SCF with a closed shell reached, and there are no satellites, widths or intensities. Few atoms lie beside a dilute defect, so a shift doesn't show that its peak could be seen. A small v is a vacancy.", "lab_check": "This method missed its lab check, whose mark was a mean miss of 25%. On 36 shifts of a host's atom with one or two known bonds changed, r²SCAN's mean miss was 0.63 eV, or 56% of the measured shifts' mean size (59% in HSE06 and 52% in PBEsol). Of the 34 that were measured at 0.3 eV or more, it gave 33 the right sign and 1 almost no shift, but it gave the smaller shift of Si–H in silicon the wrong sign. All are lines of O, C, Si, Ge or As, so no metal's line was checked, and none was measured at a lone defect in a bulk crystal. They are of the same bond at a surface, at an interface or in a film, where its strain, screening and charge differ. Our shift was too large in 13 of the 14 where our defect was charged (mostly O–H), and too small in 15 of the 22 where it was neutral. On 6 shifts between two forms of a guest, mostly in heavily doped or implanted samples, r²SCAN's mean miss was 2.55 eV (89%), with every sign right. Most of that miss is from two shifts in SiO₂ between forms of opposite charge, which it made about 2.5 times too large.", "known_error": "In our tests in r²SCAN, a cell about twice as large moved 35 shifts at 16 charged defects by a mean 0.02 eV (1.5% of their mean size) and at most 0.08, and 12 shifts at 6 neutral ones by a mean 0.04 eV (6%) and at most 0.15, at a deep defect in silicon. A cutoff of 600 eV with harder PAW files for the light elements moved 20 shifts by a mean 0.01 eV (0.7%). Like atoms' core levels in the perfect cells differ by up to 0.04 eV, and mostly by under 0.01, so a shift of under 0.1 eV means little. Searching 61 defects again, with three times the random moves, found a lower state at 7 of their 183 stable charges (4%).", "lines": [{"line": "Ga 2p", "atom": "Ga1", "which": "the defect's own Ga", "neighbours_in_r²SCAN": "6 O at 1.94 to 2.26 Å", "Bader_charge_in_r²SCAN_e": 1.98, "against": "the line of Ga_Hf(-1) in the same crystal", "shift_eV": {"r²SCAN": 0.14, "HSE06": 0.14, "PBEsol": 0.15}, "agreement_between_methods": "The three methods agree on the sign. They span 0.01 eV, or 7% of their mean size.", "parts_in_r²SCAN_eV": {"initial_state": 0.14, "screening": 0.0}, "alignment_and_images_included_in_r²SCAN_eV": 0.25, "reference_sites_in_r²SCAN": [{"neighbours": "6 O at 1.95 to 2.25 Å", "Bader_charge_e": 1.98}]}, {"line": "W 4f", "atom": "W2", "which": "the defect's own W", "neighbours_in_r²SCAN": "7 O at 1.84 to 2.23 Å", "Bader_charge_in_r²SCAN_e": 3.07, "against": "the line of W_Hf(+2) in the same crystal", "shift_eV": {"r²SCAN": -0.29, "HSE06": -0.31, "PBEsol": -0.28}, "agreement_between_methods": "The three methods agree on the sign. They span 0.03 eV, or 10% of their mean size.", "parts_in_r²SCAN_eV": {"initial_state": -0.32, "screening": 0.03}, "alignment_and_images_included_in_r²SCAN_eV": -0.23, "reference_sites_in_r²SCAN": [{"neighbours": "7 O at 1.84 to 2.19 Å", "Bader_charge_e": 3.07}]}, {"line": "O 1s", "atom": "O12", "which": "the O whose bonds the defect changes most, or one of several such, which is on or near a site of its own, 2.1 Å from the nearest part of the defect", "neighbours_in_r²SCAN": "1 Ga at 2.07 Å, 1 W at 2.18 Å and 2 Zr at 2.18 to 2.39 Å", "Bader_charge_in_r²SCAN_e": -1.28, "against": "the line of O on the same kind of site in the perfect crystal", "shift_eV": {"r²SCAN": 0.05, "HSE06": 0.06, "PBEsol": 0.05}, "shift_from_the_mean_line_of_all_its_sites_eV": {"r²SCAN": 0.26, "HSE06": 0.29, "PBEsol": 0.27}, "agreement_between_methods": "The three methods agree that it's within 0.1 eV of zero. They span 0.01 eV.", "parts_in_r²SCAN_eV": {"initial_state": 0.37, "screening": -0.32}, "alignment_and_images_included_in_r²SCAN_eV": 0.04, "reference_sites_in_r²SCAN": [{"is_this_atom's": true, "share": 0.25, "neighbours": "2 Hf at 2.12 to 2.24 Å and 2 Zr at 2.15 to 2.26 Å", "Bader_charge_e": -1.34, "shift_from_the_mean_eV": 0.21}, {"share": 0.25, "neighbours": "2 Hf at 2.13 to 2.25 Å and 2 Zr at 2.13 to 2.26 Å", "Bader_charge_e": -1.35, "shift_from_the_mean_eV": 0.23}, {"share": 0.25, "neighbours": "2 Hf at 2.04 to 2.13 Å and 1 Zr at 2.17 Å", "Bader_charge_e": -1.33, "shift_from_the_mean_eV": -0.22}, {"share": 0.25, "neighbours": "2 Zr at 2.04 to 2.16 Å and 1 Hf at 2.13 Å", "Bader_charge_e": -1.32, "shift_from_the_mean_eV": -0.22}]}], "structure_in_r²SCAN": {"shape": "One Ga lies on a 7-fold site of Hf, with 6 O at 1.94 to 2.26 Å. One W lies on a 7-fold site of Hf, with 7 O at 1.84 to 2.23 Å. Those two atoms are 3.70 Å apart.", "largest_force_eV_per_Å": 0.02, "triplet_above_the_closed_shell_at_this_structure_and_k_point_eV": 3.3, "nearest_and_most_shifted_atoms": {"columns": "atom, x, y and z (Å from the defect's middle), Bader charge (e), and initial-state shift (eV; Ga 2p, O 1s, W 4f and Zr 3d) from its own site in the perfect crystal, or for one of the defect's own atoms from its reference", "rows": ["Ga1 1.379 1.234 0.063 +1.98 +0.14", "W2 -1.379 -1.234 -0.063 +3.07 -0.32", "O3 -2.224 -2.750 -0.689 -1.16 +1.46", "O4 -0.600 -0.157 -1.384 -1.16 +0.79", "O5 0.332 2.636 -0.777 -1.31 +0.17", "O6 -2.619 -0.314 1.146 -1.25 +0.86", "O7 1.776 2.089 1.784 -1.31 +0.09", "O8 -0.891 -2.173 1.636 -1.25 +0.73", "O9 2.973 2.169 -0.772 -1.31 -0.01", "O10 0.299 -2.233 -0.654 -1.25 +0.57", "O11 2.151 -0.140 -1.239 -1.33 -0.04", "O12 -0.066 0.117 1.031 -1.28 +0.37", "O13 -3.021 -0.302 -1.242 -1.29 +0.25", "O14 2.560 -0.269 1.265 -1.32 -0.09", "O15 -0.859 2.816 1.778 -1.31 +0.17", "Zr16 3.570 1.106 2.506 +2.68 +0.00", "Zr17 -1.714 -3.938 2.503 +2.69 +0.34"]}, "references": {"Ga_Hf(-1)": "One Ga lies on a 7-fold site of Hf, with 6 O at 1.95 to 2.25 Å.", "W_Hf(+2)": "One W lies on a 7-fold site of Hf, with 7 O at 1.84 to 2.19 Å."}, "primitive_cell_Å": ["0.0000 5.0511 0.0000", "-0.0077 0.0000 5.0781", "5.2654 0.0000 -0.0080"], "supercell_matrix": [[-2, 1, -1], [1, -2, -1], [-1, -2, 1]], "nearest_image_Å": 12.5}, "run_times": ["r²SCAN relaxation in VASP, with core levels and a triplet's single point, 3 runs (144 atoms): 773 to 1,337 s each on 16 vCPUs (AMD EPYC, Intel Xeon).", "r²SCAN relaxation of the perfect cell in VASP, with core levels (144 atoms): 273 s on 16 vCPUs (Intel Xeon).", "r²SCAN single point in VASP, and its Bader charges in critic2, 4 runs (144 atoms): 282 to 530 s each on 16 vCPUs (AMD EPYC, Intel Xeon).", "r²SCAN single points without a core hole and with each, in VASP, from a semilocal warm-up, 4 runs (144 atoms): 418 to 1,059 s each on 16 vCPUs (AMD EPYC, Intel Xeon).", "HSE06 single point without a core hole, in VASP, from a semilocal warm-up, 4 runs (144 atoms): 1,394 to 1,839 s each on 16 vCPUs (AMD EPYC, Intel Xeon).", "HSE06 single point with a core hole, in VASP, from a semilocal warm-up, 9 runs (144 atoms): 1,121 to 1,875 s each on 16 vCPUs (AMD EPYC, Intel Xeon).", "PBEsol single points without a core hole and with each, in VASP, from a semilocal warm-up, 4 runs (144 atoms): 204 to 599 s each on 16 vCPUs (AMD EPYC, Intel Xeon).", "PBEsol single point without a core hole, in VASP, from a semilocal warm-up (144 atoms): 182 s on 16 vCPUs (AMD EPYC)."]}